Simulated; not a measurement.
{"formula": "YPtCrO6", "space_group": "P-31c", "property": "magnetic ordering temperature, exchange couplings and magnons", "method": {"name": "r²SCAN linear response, with a classical Monte Carlo", "program": "The DFT code and UppASD 6.0.2"}, "notes": ["The spins are turned slightly, with all the electrons free to relax, and the energy is mapped on E = −Σ J e·e over pairs of unit vectors, so a positive J favours parallel spins.", "The Curie–Weiss temperature is much rougher than an ordering temperature, and can have the wrong sign where couplings compete.", "A coupling's neighbours are the number of such pairs that an atom of its first site has, on average.", "The values leave out spin–orbit coupling.", "The remaining notes are on the crystal's structure and ground state.", "Without a U, r²SCAN can turn an insulating oxide or halide with moments into a metal.", "r²SCAN can give a metal moments that are too large, or that the real one lacks, and can choose the wrong order."], "caution": "Some of these results are doubtful; see the notes after them.", "values": {"curie_temperature_K": 182, "mean_field_temperature_K": 221, "curie_weiss_temperature_K": 221, "model_keeps_the_order": true, "magnon_bandwidth_meV": 155, "spin_wave_stiffness_meV_Å2": 627, "exchange_stiffness_pJ_per_m": 2.3, "mean_spins_with_what_they_induce_μB": {"Cr": 1.0}, "chief_couplings": [{"pair": "Cr–Cr", "distance_Å": 5.08, "neighbours": 2, "J_meV": 6.11}, {"pair": "Cr–Cr", "distance_Å": 5.08, "neighbours": 4, "J_meV": 3.63}, {"pair": "Cr–Cr", "distance_Å": 5.63, "neighbours": 4, "J_meV": 4.32}, {"pair": "Cr–Cr", "distance_Å": 5.63, "neighbours": 2, "J_meV": 2.48}, {"pair": "Cr–Cr", "distance_Å": 7.58, "neighbours": 4, "J_meV": 1.62}, {"pair": "Cr–Cr", "distance_Å": 7.58, "neighbours": 2, "J_meV": 0.39}]}, "structure": {"cell": {"a": 5.076, "c": 9.611}, "sites": [["Y", "2b", 0, 0, 0], ["Pt", "2c", "1/3", "2/3", 0.25], ["Cr", "2d", "2/3", "1/3", 0.25], ["O", "12i", 0.015, 0.3718, 0.6405]], "relaxed_in": "r²SCAN", "starting_structure": "a calculated one from the Open Quantum Materials Database"}, "ground_state": {"method": "r²SCAN", "program": "dft", "energy_above_hull_meV_per_atom": 146, "magnetic_order": "ferromagnetic"}, "notes_on_the_results": {"notes": ["An oxide or a halide without a gap is often a false metal, whose couplings can be far from the real crystal's.", "In this calculation it is a metal. The moment on Pt (0.18 μB) counts as induced, and not as a spin. Induced moments are by Hirshfeld's partitioning.", "All of one atom's couplings add up to: Cr +57.0 meV. The model fades them out between 12 and 24 Å, and each sum is of the faded ones, though the chief couplings are given whole. Pairs that the crystal's symmetry relates have different couplings in this order, which no Heisenberg model on a rigid lattice would give. One cause may be that the order strains the cell, so that the pairs' lengths differ from those listed by up to 0.05 Å. The couplings are therefore averaged for all but the magnons, and then add up to: Cr +57.0 meV.", "In the model this order is stable against every small turn, so no spiral, canting or other order lies lower.", "Moments this small change their size as they turn, which the model leaves out, so the temperatures may be wrong by a factor of two or more.", "The magnons are from linear spin-wave theory without anisotropy. Their stiffness is the geometric mean of three principal values that run from 550 to 730 meV Å². The higher magnons would be broadened by the electrons' spin flips. The model holds these small moments at a fixed size, so its magnons may be far off.", "The response is on a k-mesh of 500 points, with a smearing of 0.1 eV.", "A metal's distant couplings converge slowly. In our test on 142 metals of up to 16 atoms, by the force theorem, a k-mesh 1.5 times as fine, with the couplings faded out by 36 Å, changed the mean-field temperature by a median 1%. It changed those stiffnesses and magnon speeds that we would give as values by a median 3%, and one in ten by over 14%, and it reversed the order's stability against small turns in 9 of the metals.", "The remaining notes are on the crystal's structure and ground state.", "A distortion to a lower symmetry strains the crystal by up to 0.5% and shifts atoms by up to 0.02 Å, which is averaged out in the structure that is given."]}, "run_times": {"this_property": ["r²SCAN single point (18 atoms, 75 k-points, spin-polarised, light settings): 10 s on 16 vCPUs (AMD EPYC).", "r²SCAN single point with exchange couplings (18 atoms, 500 k-points, spin-polarised): 10 min on 16 vCPUs (Intel Xeon).", "UppASD, classical Heisenberg Monte Carlo temperature scan with the model's ground state and spin waves (2 spins and 522 couplings per cell, supercells of some thousands of spins): 2.5 min on 2 vCPUs (AMD EPYC).", "Together these used 2.8 vCPU-hours."]}}